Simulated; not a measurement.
{"series": "Wet etching by acetic acid, with 3 further water molecules: Si–NHSiH₃, with NH₂ or F on the centre", "what_changes": "the number of F groups on the centre", "about": "These values are gathered from the members' own records, and the series may have further members that aren't given here. A pair of members is compared in the methods that have both. The methods disagree on it if two put it in opposite orders, each by more than any stated margin, and it's otherwise too close to tell if one is within that margin. Signs are counted likewise. A percentage is null where the mean size is within the margin. Agreement between methods doesn't show that they're right.", "quantities": [{"quantity": "the free energy of the whole reaction with the neutral reagent, between separate molecules with no explicit water at 25 °C, in kJ/mol", "methods_and_checks": ["Each cluster is a free molecule, whose name gives the bond that breaks after a dash, or as atoms 1 and 2 of its SMILES, and one step's rate isn't a film's etch rate. The functionals' values are def2-TZVPD single points by PySCF 2.15.1, in SMD water unless another continuum is named, on B3LYP-D4's structures, which a learned potential proposed, and with B3LYP-D4's vibrations. Any CCSD(T) is Psi4 1.11's DLPNO, with MP2's correction to the basis limit and ωB97M-V's solvation. The separate reactants are the cluster alone, and the etchant with its waters, each at 1 mol/L but for water, which is pure.", "Against eight measured equilibria, ωB97M-V's net reactions are 28 kJ/mol (109%) too favourable for the four in which HF replaces a borate's OH, and 6 (47%) off on average for the rest."], "members": [{"member": "Si(NH₂)₃–NHSiH₃", "ωB97M-V": -27.1, "PBE0-D3(BJ)": -22.9, "r²SCAN-D4": -27.8, "LC-ωPBE-D3(BJ)": -24.1, "CCSD(T)": -24.4, "ωB97M-V in C-PCM": -28.7}, {"member": "Si(NH₂)₂F–NHSiH₃", "ωB97M-V": -17.5, "PBE0-D3(BJ)": -13.2, "r²SCAN-D4": -18.6, "LC-ωPBE-D3(BJ)": -13.6, "CCSD(T)": -17.0, "ωB97M-V in C-PCM": -20.7}, {"member": "SiF₃–NHSiH₃", "ωB97M-V": 9.4, "PBE0-D3(BJ)": 13.4, "r²SCAN-D4": 6.4, "LC-ωPBE-D3(BJ)": 15.4, "CCSD(T)": 7.6, "ωB97M-V in C-PCM": 3.9}], "agreement": {"margin": 4.0, "all methods": {"on_each_member's_sign": {"agree": 2, "disagree": 0, "too_close_to_tell": 1}, "on_each_pair's_order": {"agree": 3, "disagree": 0}}, "PBE0-D3(BJ) against ωB97M-V": {"on_each_member's_sign": {"agree": 3, "disagree": 0}, "on_each_pair's_order": {"agree": 3, "disagree": 0}, "mean_difference": 4.17, "mean_absolute_difference_as_percent_of_the_mean_size": 23.1, "mean_absolute_difference_in_changes_between_members_as_percent_of_their_mean_size": 0.8}, "r²SCAN-D4 against ωB97M-V": {"on_each_member's_sign": {"agree": 3, "disagree": 0}, "on_each_pair's_order": {"agree": 3, "disagree": 0}, "mean_difference": -1.6, "mean_absolute_difference_as_percent_of_the_mean_size": 8.9, "mean_absolute_difference_in_changes_between_members_as_percent_of_their_mean_size": 6.3}, "LC-ωPBE-D3(BJ) against ωB97M-V": {"on_each_member's_sign": {"agree": 3, "disagree": 0}, "on_each_pair's_order": {"agree": 3, "disagree": 0}, "mean_difference": 4.3, "mean_absolute_difference_as_percent_of_the_mean_size": 23.9, "mean_absolute_difference_in_changes_between_members_as_percent_of_their_mean_size": 8.2}, "CCSD(T) against ωB97M-V": {"on_each_member's_sign": {"agree": 3, "disagree": 0}, "on_each_pair's_order": {"agree": 3, "disagree": 0}, "mean_difference": 0.467, "mean_absolute_difference_as_percent_of_the_mean_size": 9.3, "mean_absolute_difference_in_changes_between_members_as_percent_of_their_mean_size": 12.3}, "ωB97M-V in C-PCM against ωB97M-V": {"on_each_member's_sign": {"agree": 2, "disagree": 0, "too_close_to_tell": 1}, "on_each_pair's_order": {"agree": 3, "disagree": 0}, "mean_difference": -3.43, "mean_absolute_difference_as_percent_of_the_mean_size": 19.1, "mean_absolute_difference_in_changes_between_members_as_percent_of_their_mean_size": 10.7}}}, {"quantity": "the free-energy barrier at 25 °C, in kJ/mol, as the largest rise from the separate reactants, their complex or an intermediate", "methods_and_checks": ["Each cluster is a free molecule, whose name gives the bond that breaks after a dash, or as atoms 1 and 2 of its SMILES, and one step's rate isn't a film's etch rate. The functionals' values are def2-TZVPD single points by PySCF 2.15.1, in SMD water unless another continuum is named, on B3LYP-D4's structures, which a learned potential proposed, and with B3LYP-D4's vibrations. Any CCSD(T) is Psi4 1.11's DLPNO, with MP2's correction to the basis limit and ωB97M-V's solvation. The separate reactants are the cluster alone, and the etchant with its waters, each at 1 mol/L but for water, which is pure. Every method's barrier is along the path whose top is the lowest found by ωB97M-V, though it may start from a minimum beside that path, and every method's highest free energy is on that same path, which needn't be the lowest by the other methods. These calculations missed their check against measurements. ωB97M-V's barriers are 13 kJ/mol (17%) off on average for molecules in water, and order 49 of 53 clearly different pairs rightly, but its differences are about as far off as the measured ones are large. Against films' etch rates it's 27 kJ/mol (30%) off for Si, Ge and their compounds, and 44 (54%) too low for metals' oxides. It orders only 24 of 35 clear pairs of films rightly, and wrongly makes nitride faster than silica in dilute HF, and Ge slower than Si in H₂O₂."]}, {"quantity": "the path's highest free energy above the separate reactants at 25 °C, in kJ/mol", "methods_and_checks": ["Each cluster is a free molecule, whose name gives the bond that breaks after a dash, or as atoms 1 and 2 of its SMILES, and one step's rate isn't a film's etch rate. The functionals' values are def2-TZVPD single points by PySCF 2.15.1, in SMD water unless another continuum is named, on B3LYP-D4's structures, which a learned potential proposed, and with B3LYP-D4's vibrations. Any CCSD(T) is Psi4 1.11's DLPNO, with MP2's correction to the basis limit and ωB97M-V's solvation. The separate reactants are the cluster alone, and the etchant with its waters, each at 1 mol/L but for water, which is pure. Every method's barrier is along the path whose top is the lowest found by ωB97M-V, though it may start from a minimum beside that path, and every method's highest free energy is on that same path, which needn't be the lowest by the other methods. These calculations missed their check against measurements. ωB97M-V's barriers are 13 kJ/mol (17%) off on average for molecules in water, and order 49 of 53 clearly different pairs rightly, but its differences are about as far off as the measured ones are large. Against films' etch rates it's 27 kJ/mol (30%) off for Si, Ge and their compounds, and 44 (54%) too low for metals' oxides. It orders only 24 of 35 clear pairs of films rightly, and wrongly makes nitride faster than silica in dilute HF, and Ge slower than Si in H₂O₂."], "members": [{"member": "Si(NH₂)₂F–NHSiH₃", "ωB97M-V": 30.6, "PBE0-D3(BJ)": 32.0, "r²SCAN-D4": 28.4, "LC-ωPBE-D3(BJ)": 29.7, "ωB97M-V in C-PCM": 44.4}, {"member": "SiF₃–NHSiH₃", "ωB97M-V": 22.1, "PBE0-D3(BJ)": 26.5, "r²SCAN-D4": 17.6, "LC-ωPBE-D3(BJ)": 22.1, "ωB97M-V in C-PCM": 32.8}], "agreement": {"margin": 4.0, "all methods": {"on_each_member's_sign": {"agree": 2, "disagree": 0}, "on_each_pair's_order": {"agree": 1, "disagree": 0}}, "PBE0-D3(BJ) against ωB97M-V": {"on_each_member's_sign": {"agree": 2, "disagree": 0}, "on_each_pair's_order": {"agree": 1, "disagree": 0}, "mean_difference": 2.9, "mean_absolute_difference_as_percent_of_the_mean_size": 11.0, "mean_absolute_difference_in_changes_between_members_as_percent_of_their_mean_size": 35.3}, "r²SCAN-D4 against ωB97M-V": {"on_each_member's_sign": {"agree": 2, "disagree": 0}, "on_each_pair's_order": {"agree": 1, "disagree": 0}, "mean_difference": -3.35, "mean_absolute_difference_as_percent_of_the_mean_size": 12.7, "mean_absolute_difference_in_changes_between_members_as_percent_of_their_mean_size": 27.1}, "LC-ωPBE-D3(BJ) against ωB97M-V": {"on_each_member's_sign": {"agree": 2, "disagree": 0}, "on_each_pair's_order": {"agree": 1, "disagree": 0}, "mean_difference": -0.45, "mean_absolute_difference_as_percent_of_the_mean_size": 1.7, "mean_absolute_difference_in_changes_between_members_as_percent_of_their_mean_size": 10.6}, "ωB97M-V in C-PCM against ωB97M-V": {"on_each_member's_sign": {"agree": 2, "disagree": 0}, "on_each_pair's_order": {"agree": 1, "disagree": 0}, "mean_difference": 12.2, "mean_absolute_difference_as_percent_of_the_mean_size": 46.5, "mean_absolute_difference_in_changes_between_members_as_percent_of_their_mean_size": 36.5}}}]}